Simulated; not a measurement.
{"material": "amorphous Hf₀.₈Si₀.₂O₁.₄₅N₀.₃₆ on SiGe", "family": "amorphous insulators on silicon, germanium and other cubic channels", "design": {"channel": "SiGe", "host": "Hf", "guest": "Si", "share": 0.2, "nitrogen": 0.2}, "what": "one periodic stack of amorphous Hf₀.₈Si₀.₂O₁.₄₅N₀.₃₆ and SiGe(001), with two interfaces", "formula": "Hf36Ge44N20O76Si53", "method": "A stack is periodic, with two abrupt interfaces on SiGe(001), and has no native oxide, interlayer, hydrogen or fixed charge. The insulator has just enough extra anions to take the electrons of the faces' cut bonds. The channel is an unstrained, ordered cell of eight atoms, and not a random alloy. The insulator was melted and quenched between the faces by the learned potential PET-MAD, with every mass set to 25 u, under restraints that keep the channel whole, its back bonds free of anions, the anions apart and the film unpolarised. Then r²SCAN relaxed it for up to about eight steps at one k-point, with the channel's inner planes held, and lined up the two sides by the potentials at their atoms. The insulator's edges are medians over 6 cells of the glass alone, which PET-MAD quenched and r²SCAN relaxed. They are from PBE0 with 1/ε∞ of exact exchange, in one snapshot of PET-MAD's zero-point and 300 K vibrations. The channel's edges are HSE06's at r²SCAN's lattice, with the valence edge raised as spin–orbit coupling raises r²SCAN's. The code is our DFT code, but for the channel's lattice and spin–orbit shift and the glass's ε∞, which are VASP's.", "check_against_measurements": {"summary": "This method failed its check, against internal photoemission from one group on 12 channels and photoemission from seven groups on silicon. Between channels, a change in the insulator's conduction edge over the channel's valence edge was 0.68 eV off (root mean square), where 0.5 was allowed and predicting no change gives 0.70. A change of insulator was 0.69 eV off for electrons, against 0.64, and 0.87 for holes, against 0.92. Without silica, both were about twice as far off as predicting no change. Against internal photoemission, the conduction edges of insulators other than silica lay 0.5 eV too low on silicon, on average, and 0.5 eV too high on germanium. Barriers for holes were 0.7 eV too high on average, and Al₂O₃'s and HfO₂'s on silicon 0.9 to 2.3 eV too high. Nine of the alloy channels weren't compared, SiGe among them. The channel's gap, which the barrier for electrons subtracts, is unchecked, as are the density, the permittivity and the bonds.", "properties": {}}, "caveats": ["The potential feels no long-range field, and it sets where the ions near the interface end up, and so the interface's dipole. Melting eight pairs again in r²SCAN moved their mean barriers by up to 0.7 eV, and the standard errors leave that out.", "A stack has a gap if r²SCAN gives it over 0.3 eV at its one k-point. The others are averaged in, and the mean is unsound if they are the majority.", "By our own rule, a cell is partly crystallised if its cations' strongest Bragg peak is over half a perfect crystal's. Glassy ones have 0.15 to 0.4 of it, and some lie between.", "The hybrid's gaps of these glasses can miss those of real films by about 2 eV either way. Silica's is 9.9 eV against a measured 8.9 (Afanas'ev and Stesmans, 2000)."], "this_stack": {"electron_barrier_ev": 2.701, "hole_barrier_ev": 1.709, "r2scan_gap_at_one_k_point_ev": 0.633}, "mean_of_all_stacks": {"electron_barrier_ev": 2.209, "hole_barrier_ev": 2.201, "percent_with_a_gap": 60.0}, "partly_crystallised": false, "strongest_bragg_peak_of_the_cations": 0.196, "mean_atom_of_the_channel_faces": {"bonds_to_insulator_anions": 1.812, "bonds_to_insulator_cations": 0.0, "bonds_along_the_face": 0.0, "share_with_under_four_bonds": 0.25}, "largest_force_left_ev_angstrom": 0.891, "quench_ps": 13.8, "structure_from_learned_potential": {"lattice_angstrom": [[11.106, 0.0, 0.0], [0.0, 11.106, 0.0], [0.0, 0.0, 32.094]], "sites_fractional": [["Si", 0.0012, 0.9628, 0.4385], ["Ge", 0.2691, 0.2649, 0.4198], ["Si", 0.9946, 0.4741, 0.4399], ["Ge", 0.2582, 0.7804, 0.434], ["Si", 0.4627, 0.9859, 0.4298], ["Ge", 0.7658, 0.2766, 0.4347], ["Si", 0.4848, 0.4567, 0.4378], ["Ge", 0.768, 0.7673, 0.4408], ["Si", 0.116, 0.3814, 0.3872], ["Ge", 0.3862, 0.1238, 0.3807], ["Si", 0.1183, 0.8702, 0.3859], ["Ge", 0.3892, 0.6253, 0.397], ["Si", 0.6229, 0.3762, 0.3881], ["Ge", 0.8887, 0.1203, 0.3975], ["Si", 0.6172, 0.8721, 0.3933], ["Ge", 0.8875, 0.6239, 0.395], ["Si", 0.0008, 0.2455, 0.3473], ["Ge", 0.2445, 0.9999, 0.3443], ["Si", 0.9989, 0.7438, 0.3457], ["Ge", 0.2504, 0.5092, 0.3488], ["Si", 0.5104, 0.2535, 0.3432], ["Ge", 0.7475, 0.0037, 0.3508], ["Si", 0.5051, 0.7475, 0.348], ["Ge", 0.7511, 0.5076, 0.3484], ["Si", 0.1223, 0.125, 0.3028], ["Ge", 0.3778, 0.375, 0.3028], ["Si", 0.1223, 0.625, 0.3028], ["Ge", 0.3778, 0.875, 0.3028], ["Si", 0.6223, 0.125, 0.3028], ["Ge", 0.8778, 0.375, 0.3028], ["Si", 0.6223, 0.625, 0.3028], ["Ge", 0.8778, 0.875, 0.3028], ["Si", 0.0027, 0.0, 0.2595], ["Ge", 0.2472, 0.25, 0.2595], ["Si", 0.0027, 0.5, 0.2595], ["Ge", 0.2472, 0.75, 0.2595], ["Si", 0.5027, 0.0, 0.2595], ["Ge", 0.7472, 0.25, 0.2595], ["Si", 0.5027, 0.5, 0.2595], ["Ge", 0.7472, 0.75, 0.2595], ["Si", 0.1223, 0.375, 0.2163], ["Ge", 0.3778, 0.125, 0.2163], ["Si", 0.1223, 0.875, 0.2163], ["Ge", 0.3778, 0.625, 0.2163], ["Si", 0.6223, 0.375, 0.2163], ["Ge", 0.8778, 0.125, 0.2163], ["Si", 0.6223, 0.875, 0.2163], ["Ge", 0.8778, 0.625, 0.2163], ["Si", 0.0027, 0.25, 0.173], ["Ge", 0.2472, 0.0, 0.173], ["Si", 0.0027, 0.75, 0.173], ["Ge", 0.2472, 0.5, 0.173], ["Si", 0.5027, 0.25, 0.173], ["Ge", 0.7472, 0.0, 0.173], ["Si", 0.5027, 0.75, 0.173], ["Ge", 0.7472, 0.5, 0.173], ["Si", 0.1223, 0.125, 0.1298], ["Ge", 0.3778, 0.375, 0.1298], ["Si", 0.1223, 0.625, 0.1298], ["Ge", 0.3778, 0.875, 0.1298], ["Si", 0.6223, 0.125, 0.1298], ["Ge", 0.8778, 0.375, 0.1298], ["Si", 0.6223, 0.625, 0.1298], ["Ge", 0.8778, 0.875, 0.1298], ["Si", 0.002, 0.0018, 0.0822], ["Ge", 0.2459, 0.2522, 0.088], ["Si", 0.9969, 0.5065, 0.0868], ["Ge", 0.2408, 0.7576, 0.0833], ["Si", 0.5077, 0.9927, 0.0855], ["Ge", 0.7515, 0.2449, 0.0861], ["Si", 0.4975, 0.5047, 0.0868], ["Ge", 0.7475, 0.7514, 0.0846], ["Si", 0.1208, 0.3815, 0.0471], ["Ge", 0.3836, 0.1299, 0.0491], ["Si", 0.1145, 0.878, 0.0347], ["Ge", 0.3746, 0.6295, 0.0421], ["Si", 0.6142, 0.3692, 0.0485], ["Ge", 0.8841, 0.1321, 0.0356], ["Si", 0.6177, 0.8587, 0.0373], ["Ge", 0.8781, 0.6327, 0.04], ["Si", 0.9951, 0.2947, 0.9975], ["Ge", 0.2519, 0.0309, 0.0014], ["Si", 0.0142, 0.7255, 0.9894], ["Ge", 0.2235, 0.5215, 0.0017], ["Si", 0.5076, 0.2429, 0.0035], ["Ge", 0.7116, 0.028, 0.0003], ["Si", 0.5068, 0.7109, 0.9908], ["Ge", 0.7451, 0.4784, 0.0046], ["Hf", 0.5202, 0.1361, 0.9211], ["O", 0.8644, 0.9729, 0.6604], ["O", 0.9674, 0.8492, 0.7308], ["O", 0.4532, 0.9585, 0.8894], ["O", 0.8849, 0.9229, 0.5745], ["Si", 0.1008, 0.8804, 0.7487], ["N", 0.9345, 0.2748, 0.7975], ["O", 0.6796, 0.9464, 0.6106], ["N", 0.3588, 0.7765, 0.6358], ["O", 0.1978, 0.2603, 0.6381], ["O", 0.6637, 0.9695, 0.8322], ["Hf", 0.8579, 0.4166, 0.7669], ["Hf", 0.5634, 0.5182, 0.7339], ["O", 0.8856, 0.3304, 0.8795], ["O", 0.0278, 0.482, 0.7932], ["N", 0.0464, 0.4364, 0.5875], ["O", 0.5455, 0.8383, 0.6743], ["O", 0.7116, 0.4362, 0.9495], ["Hf", 0.4453, 0.955, 0.6328], ["N", 0.0801, 0.5082, 0.4793], ["Hf", 0.3589, 0.3229, 0.7546], ["N", 0.4834, 0.4641, 0.7865], ["O", 0.0874, 0.126, 0.5716], ["O", 0.5507, 0.7149, 0.835], ["O", 0.7884, 0.5857, 0.8893], ["O", 0.2801, 0.5809, 0.5503], ["O", 0.5719, 0.629, 0.6391], ["Hf", 0.4907, 0.8861, 0.8273], ["O", 0.3737, 0.3639, 0.4453], ["O", 0.5554, 0.4758, 0.4805], ["Hf", 0.9096, 0.7242, 0.8807], ["Si", 0.2371, 0.0359, 0.4793], ["O", 0.1116, 0.0188, 0.7316], ["O", 0.3264, 0.0153, 0.8058], ["Si", 0.1668, 0.4569, 0.777], ["N", 0.5222, 0.9177, 0.7676], ["O", 0.6942, 0.302, 0.6408], ["N", 0.5972, 0.131, 0.9829], ["O", 0.2127, 0.1676, 0.4588], ["O", 0.3564, 0.1912, 0.8948], ["O", 0.8614, 0.0479, 0.7792], ["Hf", 0.6259, 0.2483, 0.6956], ["O", 0.3249, 0.9668, 0.6892], ["O", 0.4613, 0.9388, 0.5729], ["O", 0.7598, 0.1389, 0.7162], ["Hf", 0.1523, 0.4336, 0.6422], ["Hf", 0.9723, 0.045, 0.6095], ["O", 0.3058, 0.0666, 0.5234], ["Hf", 0.1971, 0.8046, 0.659], ["N", 0.2125, 0.3291, 0.8025], ["O", 0.2003, 0.7968, 0.7243], ["O", 0.116, 0.9505, 0.6383], ["Hf", 0.5453, 0.4401, 0.9271], ["O", 0.7189, 0.7406, 0.5692], ["Hf", 0.6707, 0.5785, 0.5902], ["O", 0.1565, 0.2812, 0.8807], ["O", 0.5312, 0.1391, 0.74], ["Hf", 0.5801, 0.3351, 0.8278], ["N", 0.7482, 0.4267, 0.5605], ["O", 0.2572, 0.4594, 0.9503], ["Hf", 0.9198, 0.0423, 0.715], ["N", 0.1323, 0.6369, 0.9761], ["Hf", 0.6662, 0.0349, 0.7672], ["N", 0.4352, 0.6331, 0.708], ["Si", 0.3604, 0.4776, 0.5753], ["O", 0.855, 0.1858, 0.5988], ["N", 0.5659, 0.1955, 0.5579], ["Hf", 0.0354, 0.3681, 0.8459], ["O", 0.5638, 0.1043, 0.6545], ["O", 0.745, 0.9004, 0.7312], ["O", 0.6994, 0.1992, 0.8044], ["O", 0.3196, 0.0826, 0.6217], ["O", 0.0433, 0.3201, 0.9504], ["Hf", 0.8948, 0.4453, 0.9217], ["O", 0.4674, 0.7987, 0.9531], ["Hf", 0.5224, 0.0409, 0.5281], ["Hf", 0.1957, 0.8817, 0.8486], ["O", 0.0141, 0.1379, 0.672], ["O", 0.6976, 0.2597, 0.4831], ["N", 0.8434, 0.7154, 0.8183], ["Hf", 0.2515, 0.1812, 0.5746], ["O", 0.355, 0.0028, 0.9579], ["O", 0.7383, 0.4411, 0.8122], ["Hf", 0.2386, 0.281, 0.9362], ["O", 0.8051, 0.7185, 0.6827], ["N", 0.1168, 0.6332, 0.6663], ["Si", 0.7557, 0.9964, 0.8726], ["N", 0.4463, 0.3015, 0.9587], ["Hf", 0.6149, 0.3577, 0.5268], ["O", 0.8172, 0.5481, 0.6265], ["Hf", 0.3892, 0.0222, 0.7457], ["O", 0.1636, 0.0475, 0.862], ["Si", 0.8467, 0.1615, 0.812], ["O", 0.8795, 0.3856, 0.4465], ["O", 0.1036, 0.8623, 0.797], ["O", 0.3119, 0.5611, 0.8788], ["O", 0.5856, 0.2794, 0.8889], ["Si", 0.7446, 0.8847, 0.5679], ["O", 0.3181, 0.4859, 0.6239], ["O", 0.8526, 0.0971, 0.8573], ["Hf", 0.1502, 0.4684, 0.5349], ["O", 0.6814, 0.9553, 0.5299], ["Hf", 0.828, 0.7363, 0.756], ["O", 0.3398, 0.7825, 0.8289], ["O", 0.7153, 0.3942, 0.7265], ["O", 0.5498, 0.4934, 0.8663], ["O", 0.8233, 0.877, 0.8868], ["Hf", 0.3914, 0.601, 0.8268], ["N", 0.2915, 0.3495, 0.5532], ["O", 0.9077, 0.5776, 0.7357], ["O", 0.0862, 0.7538, 0.8731], ["N", 0.0321, 0.5234, 0.8894], ["O", 0.9684, 0.4134, 0.6666], ["Hf", 0.1981, 0.1093, 0.6741], ["O", 0.2661, 0.8166, 0.9105], ["N", 0.2473, 0.5883, 0.7858], ["Hf", 0.2595, 0.6124, 0.7232], ["O", 0.8881, 0.8788, 0.4504], ["O", 0.8843, 0.3955, 0.9918], ["N", 0.3275, 0.9296, 0.4511], ["Hf", 0.6984, 0.6104, 0.8324], ["Hf", 0.8772, 0.3799, 0.6053], ["O", 0.5444, 0.5861, 0.9679], ["O", 0.2971, 0.1787, 0.7236], ["O", 0.9389, 0.744, 0.9472], ["Hf", 0.6734, 0.1526, 0.6065], ["Hf", 0.2696, 0.1788, 0.8398], ["O", 0.1838, 0.1604, 0.9788], ["O", 0.5079, 0.4859, 0.5678], ["Si", 0.3808, 0.8886, 0.9271], ["O", 0.4854, 0.3631, 0.7077], ["O", 0.6739, 0.0474, 0.9098], ["Hf", 0.173, 0.6237, 0.9104], ["O", 0.5261, 0.0618, 0.466], ["O", 0.4359, 0.236, 0.8104], ["O", 0.677, 0.6371, 0.7627], ["Hf", 0.9362, 0.5887, 0.674], ["Hf", 0.724, 0.865, 0.6697], ["O", 0.0981, 0.9799, 0.4774], ["Si", 0.4703, 0.7081, 0.6634], ["N", 0.2141, 0.4323, 0.7251]]}, "structure_after_r2scan": {"lattice_angstrom": [[11.106, 0.0, 0.0], [0.0, 11.106, 0.0], [0.0, 0.0, 32.094]], "sites_fractional": [["Si", 0.0067, 0.9673, 0.4392], ["Ge", 0.2741, 0.263, 0.4199], ["Si", 0.0099, 0.4414, 0.4432], ["Ge", 0.2743, 0.7939, 0.4258], ["Si", 0.4749, 0.9864, 0.4303], ["Ge", 0.7664, 0.2752, 0.4345], ["Si", 0.4886, 0.4526, 0.4393], ["Ge", 0.7734, 0.7768, 0.4544], ["Si", 0.1224, 0.3785, 0.3856], ["Ge", 0.3911, 0.1212, 0.3809], ["Si", 0.1152, 0.8709, 0.3854], ["Ge", 0.3947, 0.6237, 0.3975], ["Si", 0.6224, 0.3726, 0.3889], ["Ge", 0.8913, 0.1212, 0.3989], ["Si", 0.628, 0.8648, 0.3936], ["Ge", 0.8528, 0.6503, 0.3931], ["Si", 0.0006, 0.2444, 0.3471], ["Ge", 0.2458, 0.9999, 0.3442], ["Si", 0.996, 0.7416, 0.3457], ["Ge", 0.2542, 0.5109, 0.3483], ["Si", 0.5102, 0.2537, 0.3428], ["Ge", 0.7504, 0.0021, 0.3511], ["Si", 0.5073, 0.7487, 0.3478], ["Ge", 0.7481, 0.5051, 0.3482], ["Si", 0.1223, 0.125, 0.3028], ["Ge", 0.3778, 0.375, 0.3028], ["Si", 0.1223, 0.625, 0.3028], ["Ge", 0.3778, 0.875, 0.3028], ["Si", 0.6223, 0.125, 0.3028], ["Ge", 0.8778, 0.375, 0.3028], ["Si", 0.6223, 0.625, 0.3028], ["Ge", 0.8778, 0.875, 0.3028], ["Si", 0.0027, 0.0, 0.2595], ["Ge", 0.2472, 0.25, 0.2595], ["Si", 0.0027, 0.5, 0.2595], ["Ge", 0.2472, 0.75, 0.2595], ["Si", 0.5027, 0.0, 0.2595], ["Ge", 0.7472, 0.25, 0.2595], ["Si", 0.5027, 0.5, 0.2595], ["Ge", 0.7472, 0.75, 0.2595], ["Si", 0.1223, 0.375, 0.2163], ["Ge", 0.3778, 0.125, 0.2163], ["Si", 0.1223, 0.875, 0.2163], ["Ge", 0.3778, 0.625, 0.2163], ["Si", 0.6223, 0.375, 0.2163], ["Ge", 0.8778, 0.125, 0.2163], ["Si", 0.6223, 0.875, 0.2163], ["Ge", 0.8778, 0.625, 0.2163], ["Si", 0.0027, 0.25, 0.173], ["Ge", 0.2472, 0.0, 0.173], ["Si", 0.0027, 0.75, 0.173], ["Ge", 0.2472, 0.5, 0.173], ["Si", 0.5027, 0.25, 0.173], ["Ge", 0.7472, 0.0, 0.173], ["Si", 0.5027, 0.75, 0.173], ["Ge", 0.7472, 0.5, 0.173], ["Si", 0.1223, 0.125, 0.1298], ["Ge", 0.3778, 0.375, 0.1298], ["Si", 0.1223, 0.625, 0.1298], ["Ge", 0.3778, 0.875, 0.1298], ["Si", 0.6223, 0.125, 0.1298], ["Ge", 0.8778, 0.375, 0.1298], ["Si", 0.6223, 0.625, 0.1298], ["Ge", 0.8778, 0.875, 0.1298], ["Si", 0.0026, 0.0012, 0.0827], ["Ge", 0.2459, 0.2514, 0.0892], ["Si", 0.996, 0.5055, 0.0871], ["Ge", 0.2411, 0.7565, 0.084], ["Si", 0.5075, 0.9929, 0.086], ["Ge", 0.7505, 0.2459, 0.0865], ["Si", 0.4974, 0.505, 0.0876], ["Ge", 0.7483, 0.7498, 0.0853], ["Si", 0.1209, 0.3783, 0.0482], ["Ge", 0.3821, 0.1291, 0.0502], ["Si", 0.1141, 0.8752, 0.0353], ["Ge", 0.3727, 0.626, 0.0428], ["Si", 0.6124, 0.3693, 0.0489], ["Ge", 0.8858, 0.1327, 0.0366], ["Si", 0.616, 0.8536, 0.0381], ["Ge", 0.8768, 0.6307, 0.0399], ["Si", 0.9938, 0.2953, 0.9991], ["Ge", 0.2539, 0.0247, 0.0034], ["Si", 0.0146, 0.7227, 0.9905], ["Ge", 0.2218, 0.5176, 0.0032], ["Si", 0.5057, 0.2414, 0.0049], ["Ge", 0.7068, 0.0311, 0.0068], ["Si", 0.5066, 0.7053, 0.9923], ["Ge", 0.7439, 0.4763, 0.0051], ["Hf", 0.5211, 0.1287, 0.9233], ["O", 0.87, 0.9651, 0.6624], ["O", 0.9731, 0.8403, 0.7327], ["O", 0.4553, 0.9517, 0.8919], ["O", 0.8908, 0.9142, 0.576], ["Si", 0.1055, 0.8714, 0.7513], ["N", 0.9369, 0.267, 0.7996], ["O", 0.6856, 0.9387, 0.6119], ["N", 0.3666, 0.7669, 0.6374], ["O", 0.209, 0.2491, 0.6412], ["O", 0.6626, 0.9654, 0.8347], ["Hf", 0.8618, 0.4093, 0.7689], ["Hf", 0.5684, 0.5082, 0.7358], ["O", 0.8891, 0.3266, 0.8816], ["O", 0.033, 0.4726, 0.7949], ["N", 0.0578, 0.424, 0.5928], ["O", 0.5524, 0.8291, 0.676], ["O", 0.7101, 0.4305, 0.9507], ["Hf", 0.4536, 0.9459, 0.6343], ["N", 0.0849, 0.4746, 0.484], ["Hf", 0.3645, 0.3124, 0.7568], ["N", 0.4898, 0.455, 0.7886], ["O", 0.0958, 0.1156, 0.5742], ["O", 0.5534, 0.7069, 0.8356], ["O", 0.7904, 0.582, 0.891], ["O", 0.2907, 0.5706, 0.5547], ["O", 0.5804, 0.6183, 0.6426], ["Hf", 0.4927, 0.8781, 0.8292], ["O", 0.3694, 0.3697, 0.4451], ["O", 0.5566, 0.4674, 0.4825], ["Hf", 0.9107, 0.7203, 0.882], ["Si", 0.244, 0.0381, 0.4797], ["O", 0.1172, 0.0098, 0.7345], ["O", 0.3349, 0.004, 0.8092], ["Si", 0.1719, 0.4467, 0.7786], ["N", 0.5271, 0.9059, 0.7693], ["O", 0.6998, 0.2925, 0.6436], ["N", 0.5967, 0.1296, 0.9855], ["O", 0.2197, 0.1717, 0.4606], ["O", 0.357, 0.1805, 0.8978], ["O", 0.8645, 0.0382, 0.7818], ["Hf", 0.6304, 0.2385, 0.6982], ["O", 0.3297, 0.9545, 0.6911], ["O", 0.4678, 0.9338, 0.5742], ["O", 0.7644, 0.1294, 0.7185], ["Hf", 0.1644, 0.4216, 0.6486], ["Hf", 0.979, 0.0342, 0.612], ["O", 0.3138, 0.0612, 0.5237], ["Hf", 0.2069, 0.7974, 0.6619], ["N", 0.2172, 0.3201, 0.8043], ["O", 0.2081, 0.7888, 0.7282], ["O", 0.1204, 0.9391, 0.6407], ["Hf", 0.5432, 0.434, 0.9284], ["O", 0.7273, 0.7309, 0.5726], ["Hf", 0.6806, 0.5684, 0.5938], ["O", 0.161, 0.2755, 0.8823], ["O", 0.5345, 0.1279, 0.742], ["Hf", 0.5845, 0.3267, 0.8299], ["N", 0.7578, 0.4167, 0.5634], ["O", 0.2574, 0.4548, 0.9526], ["Hf", 0.9245, 0.0337, 0.7173], ["N", 0.1331, 0.6345, 0.9779], ["Hf", 0.6698, 0.0247, 0.769], ["N", 0.4411, 0.6257, 0.7108], ["Si", 0.3712, 0.4669, 0.5797], ["O", 0.8631, 0.1761, 0.6021], ["N", 0.5777, 0.186, 0.5594], ["Hf", 0.0392, 0.3612, 0.8477], ["O", 0.5698, 0.094, 0.6564], ["O", 0.75, 0.8913, 0.7325], ["O", 0.7019, 0.1914, 0.806], ["O", 0.3244, 0.069, 0.6242], ["O", 0.0453, 0.3132, 0.9524], ["Hf", 0.8952, 0.4437, 0.9227], ["O", 0.4727, 0.7865, 0.9524], ["Hf", 0.5306, 0.0334, 0.5296], ["Hf", 0.1983, 0.8744, 0.8508], ["O", 0.0209, 0.1287, 0.6744], ["O", 0.7125, 0.2608, 0.4849], ["N", 0.8458, 0.7079, 0.8199], ["Hf", 0.2592, 0.1704, 0.578], ["O", 0.3621, 0.9909, 0.962], ["O", 0.7424, 0.4327, 0.8144], ["Hf", 0.2395, 0.2751, 0.9382], ["O", 0.8153, 0.7106, 0.6833], ["N", 0.128, 0.6249, 0.6706], ["Si", 0.7555, 0.9918, 0.8747], ["N", 0.4435, 0.2971, 0.9605], ["Hf", 0.624, 0.3507, 0.5295], ["O", 0.8257, 0.5363, 0.6294], ["Hf", 0.3934, 0.0098, 0.7481], ["O", 0.1641, 0.0411, 0.8628], ["Si", 0.849, 0.1535, 0.8138], ["O", 0.8697, 0.4028, 0.4373], ["O", 0.1058, 0.8529, 0.7997], ["O", 0.3174, 0.5533, 0.8822], ["O", 0.5849, 0.2741, 0.8917], ["Si", 0.7507, 0.8754, 0.5699], ["O", 0.3291, 0.4743, 0.6283], ["O", 0.8528, 0.0923, 0.8597], ["Hf", 0.1603, 0.4567, 0.5413], ["O", 0.6867, 0.9406, 0.5305], ["Hf", 0.8334, 0.7279, 0.7578], ["O", 0.3422, 0.7729, 0.8326], ["O", 0.7204, 0.3842, 0.7285], ["O", 0.5526, 0.4875, 0.8681], ["O", 0.8221, 0.8712, 0.8883], ["Hf", 0.3945, 0.5926, 0.8295], ["N", 0.3017, 0.3394, 0.5573], ["O", 0.9143, 0.57, 0.7378], ["O", 0.0876, 0.7477, 0.8755], ["N", 0.0351, 0.5172, 0.8908], ["O", 0.9777, 0.4043, 0.6702], ["Hf", 0.2043, 0.0985, 0.677], ["O", 0.2663, 0.8116, 0.9137], ["N", 0.2519, 0.5774, 0.7885], ["Hf", 0.2659, 0.6056, 0.726], ["O", 0.8979, 0.8821, 0.4542], ["O", 0.8859, 0.3972, 0.9929], ["N", 0.3351, 0.9324, 0.4503], ["Hf", 0.7006, 0.6023, 0.8337], ["Hf", 0.8869, 0.3688, 0.6091], ["O", 0.5485, 0.5782, 0.9723], ["O", 0.3023, 0.1674, 0.7263], ["O", 0.9378, 0.7395, 0.9488], ["Hf", 0.6815, 0.1441, 0.6092], ["Hf", 0.2731, 0.1708, 0.8422], ["O", 0.1864, 0.1513, 0.9795], ["O", 0.5181, 0.4748, 0.5711], ["Si", 0.3837, 0.8808, 0.9292], ["O", 0.4897, 0.3532, 0.7102], ["O", 0.6753, 0.0424, 0.9125], ["Hf", 0.1756, 0.6176, 0.9121], ["O", 0.5363, 0.0602, 0.4672], ["O", 0.4398, 0.2278, 0.8128], ["O", 0.6841, 0.6261, 0.7644], ["Hf", 0.9461, 0.5803, 0.6765], ["Hf", 0.7309, 0.855, 0.6714], ["O", 0.1061, 0.9817, 0.4771], ["Si", 0.4771, 0.6986, 0.6657], ["N", 0.2185, 0.4228, 0.7264]]}, "definitions": "The barrier for holes is the channel's valence edge less the insulator's, and that for electrons is the insulator's conduction edge less the channel's. By our own rule, the glass's valence edge passes over one filled level for every 20 anions, which in oxides usually puts it 0.2 to 0.7 eV under the highest, and with nitrogen can put it further. Its conduction edge passes over up to as many empty levels that are spread over fewer than ten atoms.", "run_times": ["r²SCAN and HSE06 on the channel's crystal in our DFT code (8 atoms): 40 s on 16 vCPUs (AMD EPYC).", "melt, quench and vibrations of the glass with PET-MAD, 6 runs (99 atoms): 924 to 2,653 s each on 4 vCPUs (AMD EPYC, Intel Xeon).", "r²SCAN relaxation of the glass in our DFT code, 6 runs (99 atoms): 152 to 981 s each on 16 vCPUs (AMD EPYC, Intel Xeon).", "levels of the glass in our DFT code, once with HSE06 and twice with dielectric-dependent PBE0, 6 runs (99 atoms): 371 to 793 s each on 16 vCPUs (AMD EPYC, Intel Xeon).", "melt and quench of the insulator on the channel with PET-MAD, 10 runs (229 atoms): 506 to 1,579 s each on 16 vCPUs (AMD EPYC, Intel Xeon).", "r²SCAN relaxation of the stack in our DFT code, 10 runs (229 atoms): 292 to 938 s each on 16 vCPUs (AMD EPYC, Intel Xeon)."]}